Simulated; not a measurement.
{"material": "amorphous SiO₂/largely crystalline HfO₂ with an oxide layer of 50% Ta and 50% Tl", "family": "dipole layers between amorphous silica and largely crystalline hafnia", "design": {"dopant": "Tl", "codopant": "Ta", "share": 50}, "added_cations_1e14_per_cm2": {"Ta": 3.63, "Tl": 3.63}, "method": "Learned potentials made this structure. NEP89 quenched the two films, and PET-MAD relaxed them, and then, with every mass set to 25 u, melted the middle of the stack at 5000 K, held it at 3200 K for 4.5 ps, cooled it to 1400 K in 9 ps and then to 100 K, and relaxed it. r²SCAN at 500 eV (PAW, Γ point, dipole correction) then relaxed it for up to 12 steps, towards 0.12 eV/Å. Atoms tagged 0 stayed where the potentials put them, and those tagged 2 moved as one body. The undoped stacks' and crystalline oxides' values were calculated beforehand in the DFT code, with the same PAW files. A threshold shift is the vacuum step of a blank, which is the same stack with a layer of HfO₂, less this stack's.", "check_against_measurements": "This method missed its check: for six elements, differences between mean shifts were 0.32 V off, where 0.25 was allowed and predicting no change gives 0.44. That supports a large change's direction, and not its size. The other quantities are unchecked. No measured shift was compared for Tl.", "limits": "There is no silicon channel, gate metal or fixed charge, and the layer was put at the interface by hand. The potentials have no explicit long-range electrostatics. PET-MAD's energies favour large dipoles more than r²SCAN's do, so it probably exaggerates differences between layers. The slab's free faces can set its gap. The melt's height is fixed by an assumed volume for each oxide, which the added thickness mostly repeats.", "note": "This is one small glass. Its step scatters from glass to glass by 0.6 to 1.2 V, depending on the layer, so only the mean of many is a prediction. A state's shares are as the DFT code divides it among the atoms, and another division would give other shares.", "zero_of_the_shifts": "The blank only adds HfO₂ to HfO₂, which should shift nothing, yet its vacuum step lies 0.26 ± 0.05 V from that of the stack with no layer, for an unknown cause. So the zero of these shifts is unsure by about that much, and those from the blank were mostly more negative than the measured ones.", "threshold_shift_of_all_cells_V": {"mean": -0.627, "standard_error": 0.073, "cells": 128, "mean_from_the_stack_with_no_layer": -0.362}, "r2SCAN": {"vacuum_step_hafnia_less_silica_eV": 1.78, "slab_gap_eV": 2.026, "highest_filled_state_shares": {"O": 0.96, "Si": 0.0, "Hf": 0.04, "Ta": 0.0, "Tl": 0.0}, "lowest_empty_state_shares": {"O": 0.42, "Si": 0.12, "Hf": 0.02, "Ta": 0.0, "Tl": 0.43}, "threshold_shift_V": -2.746, "largest_force_left_eV_per_angstrom": 0.168, "dopants": {"Ta": {"effective_coordination_number": 4.34, "oxygen_bond_angstrom": 1.896, "share_of_its_oxygens_on_Si": 0.06, "share_of_its_oxygens_on_Hf": 0.94}, "Tl": {"effective_coordination_number": 3.86, "oxygen_bond_angstrom": 2.703, "share_of_its_oxygens_on_Si": 0.88, "share_of_its_oxygens_on_Hf": 0.41}}, "Si_O_Si_bridges": 42, "oxygens_on_one_Si": 12, "O_O_bonds": 0}, "HSE06_on_that_structure": {"vacuum_step_hafnia_less_silica_eV": 1.878, "slab_gap_eV": 2.852}, "structure_from_the_learned_potentials": {"cell_angstrom": [10.5, 10.5, 29.0], "elements": "O Si Si Si O O O Si O O O O O O O Si O O Si Si O O Si O O Si O O Si O Si O Si O Si O O O Si O O O O O Si Si O O O Si O O O O Si O O Si O O O O O Si O Si O Si Si Si O O O O Hf O O O Hf Hf O Hf O Hf Hf O O Hf O O O O Hf O O O O Hf Hf O O O Hf O O Hf O O O O Hf O Hf Hf O O Hf Hf Hf O O O O O O O O O Hf O O Hf Hf Hf Hf O O O O Hf O O O O Ta O O O O O Tl O O Ta O Tl Ta Tl Ta O Tl O O O", "tags": "00010101100101010011101101110001011110000001000010010101011110101100010112121211111222221212111212222222112122211212121121221211112122121122211111111111111111111111", "positions_angstrom": [[7.743, 0.365, 5.367], [9.655, 6.299, 7.986], [7.18, 1.645, 6.242], [8.571, 5.726, 10.687], [1.966, 5.513, 5.569], [2.381, 3.342, 9.487], [10.245, 7.582, 7.201], [2.082, 9.653, 10.12], [2.42, 0.744, 10.475], [6.762, 8.245, 5.173], [7.498, 1.3, 7.82], [7.377, 0.001, 9.92], [8.402, 5.485, 7.335], [1.866, 8.11, 15.076], [0.429, 5.288, 7.907], [7.174, 9.347, 11.073], [3.124, 0.401, 6.593], [3.268, 7.054, 7.331], [10.065, 9.289, 11.818], [1.774, 3.702, 16.534], [6.947, 5.742, 10.66], [9.973, 4.476, 5.616], [5.768, 6.855, 10.579], [5.037, 7.111, 11.979], [5.882, 6.712, 7.16], [9.725, 5.348, 13.446], [0.499, 9.495, 10.501], [6.392, 8.265, 10.124], [1.796, 0.036, 7.463], [5.55, 1.588, 6.043], [4.544, 6.226, 7.918], [9.684, 0.041, 12.738], [3.195, 3.532, 8.01], [9.232, 6.645, 9.511], [9.684, 3.222, 11.592], [8.342, 2.757, 12.385], [0.051, 4.125, 12.691], [1.057, 1.199, 8.358], [6.973, 10.341, 8.369], [4.412, 6.795, 5.033], [4.245, 4.676, 7.536], [9.366, 8.758, 5.181], [4.045, 2.17, 8.118], [4.402, 6.676, 15.875], [7.913, 9.271, 5.762], [8.308, 4.665, 5.938], [7.144, 5.593, 5.134], [2.264, 9.379, 8.509], [1.756, 2.033, 16.489], [2.872, 6.86, 5.754], [5.365, 10.351, 8.011], [4.657, 6.345, 9.513], [7.734, 9.245, 7.41], [3.012, 8.574, 10.876], [6.051, 6.814, 5.548], [0.272, 2.281, 10.795], [7.751, 3.126, 5.912], [3.601, 7.908, 12.3], [8.619, 8.678, 11.378], [2.972, 4.275, 15.6], [9.082, 6.151, 12.165], [1.903, 3.441, 6.998], [9.115, 4.22, 10.411], [0.908, 4.65, 6.475], [0.139, 6.318, 14.343], [0.463, 7.905, 14.293], [0.64, 10.018, 6.492], [0.274, 8.526, 6.001], [4.538, 0.976, 7.161], [1.51, 1.94, 9.769], [1.712, 7.989, 5.363], [6.409, 9.982, 12.302], [6.058, 3.827, 20.224], [2.243, 5.726, 22.146], [7.613, 2.989, 14.471], [10.216, 2.231, 21.939], [6.924, 1.068, 14.371], [2.244, 9.227, 22.148], [8.655, 10.418, 14.488], [8.671, 5.348, 16.814], [4.145, 1.001, 15.042], [1.205, 5.781, 19.097], [2.662, 9.787, 17.325], [3.709, 9.225, 23.546], [6.374, 0.482, 22.444], [7.489, 2.233, 22.147], [4.961, 5.731, 21.962], [6.374, 7.48, 22.444], [7.019, 8.969, 14.879], [5.004, 0.479, 23.919], [4.877, 2.852, 17.451], [7.819, 3.982, 23.963], [5.73, 9.287, 19.578], [2.026, 4.142, 18.061], [1.137, 4.155, 20.346], [7.486, 9.232, 22.149], [3.894, 9.18, 13.222], [3.709, 2.225, 23.546], [8.966, 2.23, 23.527], [10.258, 7.481, 23.893], [7.818, 0.483, 23.962], [10.214, 5.73, 21.939], [3.708, 5.725, 23.544], [4.961, 9.231, 21.963], [8.921, 0.208, 16.595], [9.846, 2.158, 16.667], [2.561, 7.475, 23.962], [3.81, 8.964, 19.546], [2.561, 3.976, 23.962], [5.004, 7.477, 23.919], [1.129, 0.476, 22.427], [8.168, 3.284, 16.516], [5.141, 2.072, 19.572], [1.129, 3.975, 22.424], [2.369, 7.054, 17.826], [2.561, 0.475, 23.967], [3.763, 1.066, 17.006], [8.966, 5.729, 23.526], [4.897, 4.547, 16.355], [0.203, 3.998, 16.152], [10.259, 3.977, 23.895], [4.835, 5.449, 18.3], [10.256, 0.48, 23.894], [5.004, 3.979, 23.92], [6.266, 7.391, 20.309], [4.962, 2.232, 21.963], [1.258, 0.382, 20.279], [8.292, 7.478, 16.701], [1.889, 9.162, 19.469], [1.3, 7.432, 20.26], [2.244, 2.224, 22.148], [5.372, 10.144, 14.193], [1.128, 7.476, 22.424], [8.965, 9.23, 23.527], [1.326, 2.31, 19.664], [7.488, 5.731, 22.147], [9.892, 8.85, 15.018], [9.436, 1.78, 14.688], [7.819, 7.48, 23.961], [6.374, 3.981, 22.445], [10.214, 9.23, 21.939], [10.251, 2.106, 18.562], [6.198, 0.602, 20.368], [6.658, 5.737, 16.139], [9.024, 9.057, 17.588], [0.478, 8.284, 12.71], [4.734, 9.062, 15.828], [2.667, 6.704, 12.759], [10.137, 5.896, 18.029], [5.789, 3.713, 14.713], [3.53, 4.457, 13.081], [0.216, 8.971, 18.219], [8.594, 4.852, 14.465], [6.223, 7.632, 16.153], [7.887, 9.352, 18.93], [6.279, 2.263, 10.993], [6.126, 5.628, 19.555], [1.545, 6.115, 10.613], [3.082, 8.084, 16.476], [7.627, 5.361, 18.551], [1.9, 1.274, 13.748], [5.9, 8.039, 17.859], [5.242, 0.405, 18.149], [3.21, 1.804, 19.129]]}, "structure_after_r2SCAN": {"cell_angstrom": [10.5, 10.5, 29.0], "elements": "O Si Si Si O O O Si O O O O O O O Si O O Si Si O O Si O O Si O O Si O Si O Si O Si O O O Si O O O O O Si Si O O O Si O O O O Si O O Si O O O O O Si O Si O Si Si Si O O O O Hf O O O Hf Hf O Hf O Hf Hf O O Hf O O O O Hf O O O O Hf Hf O O O Hf O O Hf O O O O Hf O Hf Hf O O Hf Hf Hf O O O O O O O O O Hf O O Hf Hf Hf Hf O O O O Hf O O O O Ta O O O O O Tl O O Ta O Tl Ta Tl Ta O Tl O O O", "tags": "00010101100101010011101101110001011110000001000010010101011110101100010112121211111222221212111212222222112122211212121121221211112122121122211111111111111111111111", "positions_angstrom": [[7.743, 0.365, 5.367], [9.655, 6.299, 7.986], [7.18, 1.645, 6.242], [8.652, 5.627, 10.72], [1.966, 5.513, 5.569], [2.394, 3.34, 9.477], [10.245, 7.582, 7.201], [2.212, 9.653, 10.123], [2.548, 0.751, 10.407], [6.762, 8.245, 5.173], [7.498, 1.3, 7.82], [7.445, -0.042, 9.896], [8.402, 5.485, 7.335], [2.195, 7.908, 15.012], [0.429, 5.288, 7.907], [7.358, 9.25, 11.008], [3.124, 0.401, 6.593], [3.268, 7.054, 7.331], [10.226, 9.182, 11.828], [2.185, 3.5, 16.39], [7.027, 5.662, 10.661], [9.973, 4.476, 5.616], [5.896, 6.814, 10.543], [5.238, 7.164, 11.952], [5.882, 6.712, 7.16], [9.903, 5.231, 13.448], [0.655, 9.463, 10.533], [6.576, 8.179, 10.033], [1.796, 0.036, 7.463], [5.55, 1.588, 6.043], [4.544, 6.226, 7.918], [9.828, -0.106, 12.765], [3.195, 3.532, 8.01], [9.268, 6.568, 9.526], [9.797, 3.133, 11.608], [8.528, 2.632, 12.47], [0.221, 4.059, 12.621], [1.057, 1.199, 8.358], [6.973, 10.341, 8.369], [4.412, 6.795, 5.033], [4.245, 4.676, 7.536], [9.366, 8.758, 5.181], [4.045, 2.17, 8.118], [4.725, 6.349, 15.944], [7.913, 9.271, 5.762], [8.308, 4.665, 5.938], [7.144, 5.593, 5.134], [2.264, 9.379, 8.509], [2.11, 1.827, 16.517], [2.872, 6.86, 5.754], [5.365, 10.351, 8.011], [4.733, 6.335, 9.505], [7.734, 9.245, 7.41], [3.2, 8.613, 10.846], [6.051, 6.814, 5.548], [0.335, 2.179, 10.781], [7.751, 3.126, 5.912], [3.799, 7.951, 12.272], [8.809, 8.594, 11.272], [3.362, 3.883, 15.332], [9.158, 6.04, 12.207], [1.903, 3.441, 6.998], [9.178, 4.121, 10.437], [0.908, 4.65, 6.475], [0.402, 6.172, 14.274], [0.765, 7.744, 14.27], [0.64, 10.018, 6.492], [0.274, 8.526, 6.001], [4.538, 0.976, 7.161], [1.567, 1.914, 9.762], [1.712, 7.989, 5.363], [6.616, 9.841, 12.274], [6.67, 3.329, 20.228], [3.03, 5.226, 22.129], [7.928, 2.816, 14.627], [11.003, 1.731, 21.923], [7.243, 0.87, 14.41], [3.031, 8.726, 22.132], [8.976, 10.258, 14.589], [9.058, 5.086, 16.971], [4.533, 0.724, 15.179], [1.743, 5.32, 19.112], [3.147, 9.496, 17.319], [4.497, 8.725, 23.53], [7.161, -0.018, 22.428], [8.276, 1.733, 22.13], [5.749, 5.231, 21.945], [7.161, 6.98, 22.428], [7.418, 8.754, 14.896], [5.792, -0.021, 23.902], [5.3, 2.579, 17.508], [8.607, 3.482, 23.946], [6.277, 8.869, 19.629], [2.747, 4.183, 17.728], [1.879, 3.655, 20.264], [8.274, 8.732, 22.133], [4.1, 9.219, 13.196], [4.497, 1.725, 23.53], [9.754, 1.73, 23.51], [11.046, 6.98, 23.877], [8.605, -0.017, 23.945], [11.002, 5.229, 21.922], [4.496, 5.225, 23.527], [5.748, 8.731, 21.946], [9.339, -0.002, 16.669], [10.294, 1.923, 16.704], [3.349, 6.975, 23.946], [4.359, 8.586, 19.562], [3.349, 3.475, 23.945], [5.792, 6.977, 23.903], [1.917, -0.025, 22.41], [8.59, 3.044, 16.598], [5.63, 1.638, 19.711], [1.917, 3.475, 22.408], [2.726, 6.884, 17.817], [3.348, -0.025, 23.95], [4.163, 0.864, 17.182], [9.754, 5.229, 23.51], [5.17, 4.287, 16.481], [0.599, 3.789, 16.127], [11.047, 3.477, 23.878], [5.251, 5.158, 18.469], [11.044, -0.02, 23.878], [5.792, 3.479, 23.904], [6.884, 6.986, 20.306], [5.75, 1.732, 21.947], [1.871, -0.185, 20.282], [8.711, 7.152, 16.662], [2.443, 8.634, 19.37], [1.982, 6.929, 20.262], [3.031, 1.724, 22.132], [5.724, 9.927, 14.248], [1.916, 6.976, 22.408], [9.752, 8.73, 23.51], [1.635, 1.727, 19.859], [8.276, 5.231, 22.131], [10.264, 8.696, 15.087], [9.774, 1.599, 14.744], [8.607, 6.98, 23.944], [7.161, 3.481, 22.428], [11.002, 8.73, 21.923], [10.683, 1.772, 18.607], [6.819, 0.167, 20.36], [6.978, 5.414, 16.282], [9.499, 8.752, 17.516], [0.644, 8.155, 12.688], [5.108, 8.65, 15.675], [2.895, 6.718, 12.713], [10.59, 5.486, 18.16], [6.094, 3.502, 14.778], [4.025, 4.422, 13.089], [0.66, 8.638, 18.199], [8.863, 4.678, 14.517], [6.614, 7.311, 16.137], [8.391, 8.953, 18.889], [6.338, 1.976, 11.476], [6.551, 5.196, 19.715], [1.656, 6.065, 10.784], [3.429, 7.821, 16.41], [8.045, 5.02, 18.657], [2.411, 0.997, 13.912], [6.332, 7.809, 17.8], [5.653, 0.113, 18.226], [3.603, 1.527, 19.189]]}, "run_times": ["melt and quench of 2 cells with the learned potential PET-MAD, 64 runs (164 atoms): 2,117 to 5,622 s each on 4 vCPUs (AMD EPYC, Intel Xeon).", "r²SCAN relaxation, 128 runs (164 atoms): 115 to 777 s each on 16 vCPUs (AMD EPYC, Intel Xeon).", "HSE06 single point, 4 runs (164 atoms): 643 to 810 s each on 16 vCPUs (AMD EPYC)."]}